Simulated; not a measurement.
{"formula": "ScAuGa", "space_group": "P-62m", "property": "optical response and colour of a metal", "method": {"name": "r²SCAN", "program": "dft", "known_error": "In our tests on 21 metals, its reflectance near 633 nm missed the measured one by 4 percentage points in the median, but by 19 to 28 in copper, TiN and AuAl₂, and in an earlier test by 38 in VN."}, "notes": ["The spectrum is that of independent particles, without local fields or spin–orbit coupling. The free electrons' damping isn't calculated, but taken as 0.1 eV. The transitions between bands are smeared by 0.1 eV, and their lifetimes, which would smooth peaks and dips, are left out.", "A reflectance is a flat surface's at normal incidence, and the colour is that of its mirror reflection in daylight. They and ε are means over polarisations. The film is free-standing and has that mean ε, and the sunlight is AM1.5G. The sphere is far smaller than the wavelength, and a value for a range is a mean over photon energy. The dip is the lowest clear local minimum from 390 to 750 nm, and its place is only rough.", "The lowest plasmon is taken as the first energy at which ε₁ rises through zero with an ε₂ under 2, or under 5 if that zero is sharp. The strongest peak of energy loss can lie far higher. Over 8 eV ε₁ often grazes zero, so the plasmon can be many eV wide, and another zero could have counted. Its energy hasn't been tested against measurement."], "caution": "Some of these results are doubtful; see the notes after them.", "values": {"unscreened_plasma_energy_of_free_electrons_eV": 3.24, "least_unscreened_plasma_energy_over_polarisations_eV": 0.81, "polarisation_of_plasmon_and_onset": "along c", "lowest_plasmon_eV": 12.85, "interband_onset_eV": null, "reflectance_percent": {"450 nm": 50, "550 nm": 53, "633 nm": 55, "650 nm": 55}, "permittivity_at_633_nm": {"ε1": 6.9, "ε2": 25}, "dip_in_reflectance": {"wavelength_nm": 460, "reflectance_percent": 50}, "interband_ε2": {"0.5 eV": 1.5, "0.75 eV": 7.9, "1 eV": 23, "1.25 eV": 44, "1.5 eV": 33, "2 eV": 26, "3 eV": 19, "5 eV": 6.8}, "colour_CIELAB": {"L*": 79, "a*": 0, "b*": 3, "C*": 3}, "sunlight_absorbed_by_an_opaque_piece_percent": 42, "daylight_through_a_10_nm_film_percent": 19, "width_of_hyperbolic_range_eV": 0.45, "absorption_of_a_small_sphere_in_water_um2_per_um3": {"400 to 700 nm": 13, "700 to 1350 nm": 3.1}, "mean_interband_ε2_from_800_to_2500_nm": 24}, "structure": {"cell": {"a": 7.295, "c": 3.554}, "sites": [["Sc", "3f", 0.393, 0, 0], ["Au", "1a", 0, 0, 0], ["Au", "2d", "1/3", "2/3", 0.5], ["Ga", "3g", 0.728, 0, 0.5]], "relaxed_in": "r²SCAN", "starting_structure": "a calculated one from the Open Quantum Materials Database"}, "ground_state": {"method": "r²SCAN", "program": "dft", "energy_above_hull_meV_per_atom": 10, "magnetic_order": "none"}, "notes_on_the_results": {"notes": ["The free electrons' plasma energy is 3.24 eV (0.8 across c and 5.5 along c). The plasmon is given for light polarised along c, where the crystal conducts best. That polarisation's ε₁ first rises through zero at 0.82 eV, but with an ε₂ of 12 that is too damped to count as a plasmon. The lowest zero that is sharp, or has little loss, is the plasmon at 12.85 eV.", "Up to 8 eV, the mean ε₂ of the transitions between bands has local peaks of 43 at 1.3 eV and 7.3 at 6.3 eV. For light polarised along c, the ε₂ of the transitions between bands is already over 1 at 0.3 eV, the lowest energy that is looked at, so no onset is given. A clear window, in which it stays under 1 just above the plasmon, is looked for only where the plasmon lies under 5 eV.", "At 633 nm, by axis, ε is 12 + 30i across c and −3.7 + 14i along c.", "The absorption of a small sphere of it in water has no strong, clear peak between 0.5 and 5 eV, but rises to 76 μm² per μm³ by 5 eV. The sphere's plasmon needs ε₁ near −3.5 and a small ε₂.", "From 0.3 eV, the lowest energy that is looked at, to 0.75 eV the crystal is hyperbolic: ε₁ is negative for one polarisation and positive for another, and in both larger in size than ε₂. The loss matters least at 0.50 eV, where ε is 33 + 2.2i across c and −86 + 24i along c. Its upper end is set by the negative ε₁, and just beyond it ε is −10 + 11i along c.", "r²SCAN puts the filled d bands of Au too high, so any transitions from them begin too low, in a true metal by some tenths of an eV. Its free electrons move almost only along one direction. Such a metal often opens a gap by a Peierls distortion, which needs a larger cell or less symmetry than the relaxation allows.", "The remaining notes are on the crystal's structure and ground state.", "The crystal lies 10 meV per atom above another structure of this formula, one built by analogy with a form of ScCuGa, in space group Imm2."]}, "run_times": {"this_property": ["r²SCAN single point with independent-particle optics (9 atoms, 432 k-points, 130 bands, k·p interpolation between the k-points): 3.0 min on 4 vCPUs (Intel Xeon)."]}}